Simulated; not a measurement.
{"formula": "FeTaO4", "space_group": "P2/c", "property": "orbital make-up of the electronic states", "method": {"name": "r²SCAN+U (U = 2.5 eV on Fe), with Löwdin's projections of the states", "program": "our DFT code", "known_error": "In our tests on eleven compounds of Cr to Ni, VASP's U, which acts on other orbitals than our DFT code's, gave the d states 1 to 9 points more of the valence edge, in one made the lowest empty state another band's, and moved the d states' centre up by up to 0.4 eV and the anion's p down by up to 0.6 in the five where those were compared, while another choice of orbitals often changes a share by 10 to 60% of itself."}, "notes": ["Our DFT code projects the states on free atoms' orbitals, made orthogonal by Löwdin's method, and our own script averages over energy, so counts and shares are approximate.", "A shell's centre is the mean energy of the middle 80% of its filled states, over all its element's atoms, and its marks are the means around their 10% and 90% points. Its count includes its share of the bonds, so a formally empty shell has one too.", "What a shell has below the lowest energy that is counted, as in the 2s bands of N, O and F, is left out, so its count can be short.", "Energies are from the valence-band top, and states are counted down to −12 eV. A shell may have gaps between its marks, so its centre is a mean and needn't be a level. Weight in a distant band can pull a mark far out, and the centre too.", "The U lowers the filled states of the shell that it acts on and raises the empty ones, so these figures depend on its size.", "The shares of the highest filled and the lowest empty state are means over any states that are degenerate with them. Those within 0.3 eV can differ, since a flatter band nearby can outweigh that state.", "The rest of the states lies in shells that aren't named, such as most elements' outer s, or in no orbital, as between the atoms. Most metals' empty p shells aren't projected on, so their neighbours' counts and shares take in part of that weight.", "These states are calculated without spin–orbit coupling, which would split Ta 5d.", "The remaining notes are on the crystal's structure and ground state.", "In our tests on oxides, the gap in r²SCAN with a U missed measured ones by 0.5 eV on average, and was about as often too wide as too narrow.", "r²SCAN+U can choose the wrong magnetic order, or give one to a crystal that really has none."], "values": {"filled_shells": {"Fe 3d": {"electrons_per_atom": 5.6, "centre_eV": -5.76, "lower_mark_eV": -6.9, "upper_mark_eV": -1.9}, "Ta 5d": {"electrons_per_atom": 2.3, "centre_eV": -3.83, "lower_mark_eV": -5.8, "upper_mark_eV": -1.5}, "O 2p": {"electrons_per_atom": 5.0, "centre_eV": -2.63, "lower_mark_eV": -5.3, "upper_mark_eV": -0.6}}, "shares_within_0.3_eV_of_the_valence_band_top_percent": {"O 2p": 83, "Fe 3d": 12, "Ta 5d": 2, "the rest": 2}, "shares_within_0.3_eV_of_the_conduction_band_bottom_percent": {"Fe 3d": 88, "O 2p": 6, "Ta 5d": 4, "the rest": 1}, "shares_of_the_highest_filled_state_percent": {"O 2p": 84, "Fe 3d": 13, "Ta 5d": 1, "the rest": 2}, "shares_of_the_lowest_empty_state_percent": {"Fe 3d": 90, "O 2p": 6, "Ta 5d": 3, "the rest": 1}}, "structure": {"cell": {"a": 4.654, "b": 5.629, "c": 5.013, "beta": 90.14}, "sites": [["Fe", "2e", 0, 0.165, 0.25], ["Ta", "2f", 0.5, 0.6782, 0.25], ["O", "4g", 0.2316, 0.1159, 0.9153], ["O", "4g", 0.2755, 0.3873, 0.4228]], "relaxed_in": "r²SCAN+U (U = 2.5 eV on Fe)", "starting_structure": "a calculated one from the Alexandria database"}, "ground_state": {"method": "r²SCAN+U", "program": "our DFT code", "energy_above_hull_meV_per_atom": 0, "magnetic_order": "antiferromagnetic"}, "run_times": {"this_property": ["Our DFT code, r²SCAN+U single point with density of states (24 atoms, 75 k-points, 660-point k-mesh for the density of states, spin-polarised): 48 s on 16 vCPUs (AMD EPYC)."]}}